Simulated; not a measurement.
{"formula": "Rb2KScF6", "space_group": "P2_1/c", "property": "band gap under pressure", "method": {"name": "r²SCAN, from cells of slightly less and more volume with the shape and atoms relaxed, at 0 K", "program": "dft", "known_error": "In our tests of r²SCAN on nine mostly stiff crystals without moments, the gap's dE/d ln V was on average 1.0 eV from the measured one and its dE/dP 7 meV per GPa, though a soft crystal's error per GPa can be many times that."}, "notes": ["The remaining notes are on the crystal's structure and ground state.", "The gap of a halide in r²SCAN is typically 25 to 35% too narrow, by our tests."], "values": {"gap_slope_with_pressure_meV_per_GPa": 146, "gap_slope_with_log_volume_eV": -5.61, "least_direct_gap_slope_with_log_volume_eV": -5.64, "hydrostatic_bulk_modulus_GPa": 38.3}, "structure": {"cell": {"a": 6.345, "b": 6.39, "c": 10.987, "beta": 125.09}, "sites": [["Rb", "4e", 0.2567, 0.0318, 0.7501], ["K", "2a", 0, 0, 0], ["Sc", "2d", 0.5, 0, 0.5], ["F", "4e", 0.2155, 0.0193, 0.2808], ["F", "4e", 0.2785, 0.6863, 0.0318], ["F", "4e", 0.355, 0.2457, 0.0375]], "relaxed_in": "r²SCAN", "starting_structure": "a measured one from the Crystallography Open Database"}, "ground_state": {"method": "r²SCAN", "program": "dft", "energy_above_hull_meV_per_atom": 0, "band_gap_eV": 7.61, "magnetic_order": "none"}, "notes_on_the_results": {"notes": ["With 2% less and more volume (steps of 0.02 in ln V), and the shape and atoms relaxed, the pressure changes by +0.81 and −0.72 GPa, which is a bulk modulus of 38.3 GPa. Each 1% of volume changes a by 0.27%, b by 0.42% and c by 0.29%, and the angles too.", "The r²SCAN gap changes by +113 meV when squeezed and by −111 meV when stretched, so dE/d ln V is −5.61 eV and dE/dP is 146.5 meV per GPa.", "The least direct gap changes by +114 meV when squeezed and by −112 meV when stretched, so its dE/d ln V is −5.64 eV and its dE/dP is 147.2 meV per GPa."]}, "run_times": {"this_property": ["r²SCAN relaxation in a fixed cell, 9 runs (20 atoms, 96 k-points): from 17 s (3 steps) to 24 s (4 steps) on 16 vCPUs (AMD EPYC), summing to 3.0 min.", "r²SCAN single point with band energies, 3 runs (20 atoms, bands at 50 k-points): from 9 s (24 k-points) to 12 s (36 k-points) on 16 vCPUs (AMD EPYC), summing to 31 s.", "Together these used 57 vCPU-minutes."]}}